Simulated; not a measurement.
{"series": "A molecule breaks one of a surface atom's bonds (the etchant: HF; the proton's relay: NH₃; the atom's end groups: (OH); the atom's bonds to the solid: 3; the kind of bond: one to the solid)", "what_changes": "the surface and its site, and where an atom has unlike bonds the one that breaks", "about": "These values are gathered from the members' own records, and the series may have further members that aren't given here. A pair of members is compared in the methods that have both. The methods disagree on it if two put it in opposite orders, each by more than any stated margin, and it's otherwise too close to tell if one is within that margin. Signs are counted likewise. A percentage is null where the mean size is within the margin. Agreement between methods doesn't show that they're right.", "quantities": [{"quantity": "the barrier from the lowest earlier minimum on the surface to the saddle, in eV", "methods_and_checks": ["Plane-wave PAW DFT on slabs in the DFT code, with no zero-point terms. A learned potential proposed the structures, r²SCAN+rVV10 converged them, and any other method is a single point on those. Where 17 saddles from the same search were set against experiments, mostly for small molecules on silicon and metals, r²SCAN+rVV10's energy from the gas was off by 0.38 eV on average (70% of their mean size), and too low in 16. Against seven measured activation energies of eliminations from silanes, halodisilanes and germanes in the gas, r²SCAN+rVV10 with zero-point terms was off by 0.18 eV on average (8%), and missed our mark on the changes between like reactions (0.28 eV off, or about 100% of their mean size). On those molecules ωB97M-V (7%) and CCSD(T) (5%) met our marks. The highest step of one atom's removal didn't predict the measured activation energies of eight whole etches of Si and SiO₂, and missed our mark. Three of those, all by halogens or their atoms, had a stage for which no path to a stable product was found, and the other five were off by 0.8 eV on average (about 80%). RPBE has no dispersion term, so can put a state that dispersion binds, as it does a large adsorbed molecule, far too high. The methods' agreement is therefore also counted without it. A value “on a cluster” is a hybrid's on the slab, corrected to the named method on a cluster that is cut from it, and so isn't independent of that hybrid's."], "members": [{"member": "amorphous SiO₂ with 4.1 OH per nm²; site 1; (*O)₃Si(OH); bond to *O (a back bond)", "note": "Its own record lists a doubt. In its adsorbed complex a proton is shared or has passed to a base.", "r²SCAN+rVV10": 0.82, "CCSD(T) on a cluster": 0.79, "HSE06-D3(BJ)": 0.93, "rev-vdW-DF2": 0.9, "RPBE": 1.1, "ωB97M-V": 0.77}, {"member": "amorphous SiO₂ with 4.1 OH per nm²; site 3; (*O)₃Si(OH); bond to *O (a back bond)", "note": "Its own record lists a doubt. Its path starts with one bond already parted, for which no saddle was located. In its adsorbed complex a proton is shared or has passed to a base.", "r²SCAN+rVV10": 0.77, "CCSD(T) on a cluster": 0.78, "HSE06-D3(BJ)": 0.92, "rev-vdW-DF2": 0.9, "RPBE": 1.28, "ωB97M-V": 0.77}, {"member": "α-cristobalite SiO₂(101) with 4.9 single silanols per nm²; site 1; (*O)₃Si(OH); bond to *O (a back bond)", "note": "Only a later part of the step has a saddle. In its adsorbed complex a proton is shared or has passed to a base."}], "agreement": {"margin": 0.03, "all methods but CCSD(T) on a cluster and RPBE": {"on_each_member's_sign": {"agree": 2, "disagree": 0}, "on_each_pair's_order": {"agree": 0, "disagree": 0, "too_close_to_tell": 1}}, "all methods": {"on_each_member's_sign": {"agree": 2, "disagree": 0}, "on_each_pair's_order": {"agree": 0, "disagree": 1}}, "HSE06-D3(BJ) against r²SCAN+rVV10": {"on_each_member's_sign": {"agree": 2, "disagree": 0}, "on_each_pair's_order": {"agree": 0, "disagree": 0, "too_close_to_tell": 1}, "mean_difference": 0.13, "mean_absolute_difference_as_percent_of_the_mean_size": 16.4, "mean_absolute_difference_in_changes_between_members_as_percent_of_their_mean_size": 80.0}, "rev-vdW-DF2 against r²SCAN+rVV10": {"on_each_member's_sign": {"agree": 2, "disagree": 0}, "on_each_pair's_order": {"agree": 0, "disagree": 0, "too_close_to_tell": 1}, "mean_difference": 0.105, "mean_absolute_difference_as_percent_of_the_mean_size": 13.2, "mean_absolute_difference_in_changes_between_members_as_percent_of_their_mean_size": 100.0}, "ωB97M-V against r²SCAN+rVV10": {"on_each_member's_sign": {"agree": 2, "disagree": 0}, "on_each_pair's_order": {"agree": 0, "disagree": 0, "too_close_to_tell": 1}, "mean_difference": -0.025, "mean_absolute_difference_as_percent_of_the_mean_size": 3.1, "mean_absolute_difference_in_changes_between_members_as_percent_of_their_mean_size": 100.0}, "CCSD(T) on a cluster against r²SCAN+rVV10": {"on_each_member's_sign": {"agree": 2, "disagree": 0}, "on_each_pair's_order": {"agree": 0, "disagree": 0, "too_close_to_tell": 1}, "mean_difference": -0.01, "mean_absolute_difference_as_percent_of_the_mean_size": 2.5, "mean_absolute_difference_in_changes_between_members_as_percent_of_their_mean_size": 80.0}, "RPBE against r²SCAN+rVV10": {"on_each_member's_sign": {"agree": 2, "disagree": 0}, "on_each_pair's_order": {"agree": 0, "disagree": 1}, "mean_difference": 0.395, "mean_absolute_difference_as_percent_of_the_mean_size": 49.7, "mean_absolute_difference_in_changes_between_members_as_percent_of_their_mean_size": 460.0}}}, {"quantity": "the largest rise on the whole way from the reactants to the products, any desorption included, in eV", "methods_and_checks": ["Plane-wave PAW DFT on slabs in the DFT code, with no zero-point terms. A learned potential proposed the structures, r²SCAN+rVV10 converged them, and any other method is a single point on those. Where 17 saddles from the same search were set against experiments, mostly for small molecules on silicon and metals, r²SCAN+rVV10's energy from the gas was off by 0.38 eV on average (70% of their mean size), and too low in 16. Against seven measured activation energies of eliminations from silanes, halodisilanes and germanes in the gas, r²SCAN+rVV10 with zero-point terms was off by 0.18 eV on average (8%), and missed our mark on the changes between like reactions (0.28 eV off, or about 100% of their mean size). On those molecules ωB97M-V (7%) and CCSD(T) (5%) met our marks. The highest step of one atom's removal didn't predict the measured activation energies of eight whole etches of Si and SiO₂, and missed our mark. Three of those, all by halogens or their atoms, had a stage for which no path to a stable product was found, and the other five were off by 0.8 eV on average (about 80%). RPBE has no dispersion term, so can put a state that dispersion binds, as it does a large adsorbed molecule, far too high. The methods' agreement is therefore also counted without it. A value “on a cluster” is a hybrid's on the slab, corrected to the named method on a cluster that is cut from it, and so isn't independent of that hybrid's."], "members": [{"member": "amorphous SiO₂ with 4.1 OH per nm²; site 1; (*O)₃Si(OH); bond to *O (a back bond)", "note": "Its own record lists a doubt. In its adsorbed complex a proton is shared or has passed to a base. It includes the relay's own desorption. In r²SCAN+rVV10 its surface after the step lies 0.33 eV above the lowest product found, so a better way to the gas may need up to that much less.", "r²SCAN+rVV10": 0.88, "CCSD(T) on a cluster": 0.8, "HSE06-D3(BJ)": 0.93, "rev-vdW-DF2": 0.9, "RPBE": 1.1, "ωB97M-V": 0.81}, {"member": "amorphous SiO₂ with 4.1 OH per nm²; site 3; (*O)₃Si(OH); bond to *O (a back bond)", "note": "Its own record lists a doubt. Its path starts with one bond already parted, for which no saddle was located. In its adsorbed complex a proton is shared or has passed to a base. It includes the relay's own desorption. In r²SCAN+rVV10 its surface after the step lies 0.75 eV above the lowest product found, so a better way to the gas may need up to that much less.", "r²SCAN+rVV10": 0.91, "CCSD(T) on a cluster": 0.78, "HSE06-D3(BJ)": 1.01, "rev-vdW-DF2": 1.11, "RPBE": 1.28, "ωB97M-V": 0.77}, {"member": "α-cristobalite SiO₂(101) with 4.9 single silanols per nm²; site 1; (*O)₃Si(OH); bond to *O (a back bond)", "note": "Only a later part of the step has a saddle. In its adsorbed complex a proton is shared or has passed to a base."}], "agreement": {"margin": 0.03, "all methods but CCSD(T) on a cluster and RPBE": {"on_each_member's_sign": {"agree": 2, "disagree": 0}, "on_each_pair's_order": {"agree": 0, "disagree": 1}}, "all methods": {"on_each_member's_sign": {"agree": 2, "disagree": 0}, "on_each_pair's_order": {"agree": 0, "disagree": 1}}, "HSE06-D3(BJ) against r²SCAN+rVV10": {"on_each_member's_sign": {"agree": 2, "disagree": 0}, "on_each_pair's_order": {"agree": 0, "disagree": 0, "too_close_to_tell": 1}, "mean_difference": 0.075, "mean_absolute_difference_as_percent_of_the_mean_size": 8.4, "mean_absolute_difference_in_changes_between_members_as_percent_of_their_mean_size": 166.7}, "rev-vdW-DF2 against r²SCAN+rVV10": {"on_each_member's_sign": {"agree": 2, "disagree": 0}, "on_each_pair's_order": {"agree": 0, "disagree": 0, "too_close_to_tell": 1}, "mean_difference": 0.11, "mean_absolute_difference_as_percent_of_the_mean_size": 12.3, "mean_absolute_difference_in_changes_between_members_as_percent_of_their_mean_size": 600.0}, "ωB97M-V against r²SCAN+rVV10": {"on_each_member's_sign": {"agree": 2, "disagree": 0}, "on_each_pair's_order": {"agree": 0, "disagree": 0, "too_close_to_tell": 1}, "mean_difference": -0.105, "mean_absolute_difference_as_percent_of_the_mean_size": 11.7, "mean_absolute_difference_in_changes_between_members_as_percent_of_their_mean_size": 233.3}, "CCSD(T) on a cluster against r²SCAN+rVV10": {"on_each_member's_sign": {"agree": 2, "disagree": 0}, "on_each_pair's_order": {"agree": 0, "disagree": 0, "too_close_to_tell": 1}, "mean_difference": -0.105, "mean_absolute_difference_as_percent_of_the_mean_size": 11.7, "mean_absolute_difference_in_changes_between_members_as_percent_of_their_mean_size": 166.7}, "RPBE against r²SCAN+rVV10": {"on_each_member's_sign": {"agree": 2, "disagree": 0}, "on_each_pair's_order": {"agree": 0, "disagree": 0, "too_close_to_tell": 1}, "mean_difference": 0.295, "mean_absolute_difference_as_percent_of_the_mean_size": 33.0, "mean_absolute_difference_in_changes_between_members_as_percent_of_their_mean_size": 500.0}}}, {"quantity": "the saddle's energy from the gas, in eV", "methods_and_checks": ["Plane-wave PAW DFT on slabs in the DFT code, with no zero-point terms. A learned potential proposed the structures, r²SCAN+rVV10 converged them, and any other method is a single point on those. Where 17 saddles from the same search were set against experiments, mostly for small molecules on silicon and metals, r²SCAN+rVV10's energy from the gas was off by 0.38 eV on average (70% of their mean size), and too low in 16. Against seven measured activation energies of eliminations from silanes, halodisilanes and germanes in the gas, r²SCAN+rVV10 with zero-point terms was off by 0.18 eV on average (8%), and missed our mark on the changes between like reactions (0.28 eV off, or about 100% of their mean size). On those molecules ωB97M-V (7%) and CCSD(T) (5%) met our marks. The highest step of one atom's removal didn't predict the measured activation energies of eight whole etches of Si and SiO₂, and missed our mark. Three of those, all by halogens or their atoms, had a stage for which no path to a stable product was found, and the other five were off by 0.8 eV on average (about 80%). RPBE has no dispersion term, so can put a state that dispersion binds, as it does a large adsorbed molecule, far too high. The methods' agreement is therefore also counted without it. A value “on a cluster” is a hybrid's on the slab, corrected to the named method on a cluster that is cut from it, and so isn't independent of that hybrid's."], "members": [{"member": "amorphous SiO₂ with 4.1 OH per nm²; site 1; (*O)₃Si(OH); bond to *O (a back bond)", "note": "Its own record lists a doubt. In its adsorbed complex a proton is shared or has passed to a base.", "r²SCAN+rVV10": -1.01, "CCSD(T) on a cluster": -0.76, "HSE06-D3(BJ)": -0.83, "rev-vdW-DF2": -0.91, "RPBE": -0.1, "ωB97M-V": -0.85}, {"member": "amorphous SiO₂ with 4.1 OH per nm²; site 3; (*O)₃Si(OH); bond to *O (a back bond)", "note": "Its own record lists a doubt. Its path starts with one bond already parted, for which no saddle was located. In its adsorbed complex a proton is shared or has passed to a base.", "r²SCAN+rVV10": -1.06, "CCSD(T) on a cluster": -0.77, "HSE06-D3(BJ)": -0.84, "rev-vdW-DF2": -0.92, "RPBE": 0.08, "ωB97M-V": -0.85}, {"member": "α-cristobalite SiO₂(101) with 4.9 single silanols per nm²; site 1; (*O)₃Si(OH); bond to *O (a back bond)", "note": "Only a later part of the step has a saddle. In its adsorbed complex a proton is shared or has passed to a base."}], "agreement": {"margin": 0.03, "all methods but CCSD(T) on a cluster and RPBE": {"on_each_member's_sign": {"agree": 2, "disagree": 0}, "on_each_pair's_order": {"agree": 0, "disagree": 0, "too_close_to_tell": 1}}, "all methods": {"on_each_member's_sign": {"agree": 1, "disagree": 1}, "on_each_pair's_order": {"agree": 0, "disagree": 1}}, "HSE06-D3(BJ) against r²SCAN+rVV10": {"on_each_member's_sign": {"agree": 2, "disagree": 0}, "on_each_pair's_order": {"agree": 0, "disagree": 0, "too_close_to_tell": 1}, "mean_difference": 0.2, "mean_absolute_difference_as_percent_of_the_mean_size": 19.3, "mean_absolute_difference_in_changes_between_members_as_percent_of_their_mean_size": 80.0}, "rev-vdW-DF2 against r²SCAN+rVV10": {"on_each_member's_sign": {"agree": 2, "disagree": 0}, "on_each_pair's_order": {"agree": 0, "disagree": 0, "too_close_to_tell": 1}, "mean_difference": 0.12, "mean_absolute_difference_as_percent_of_the_mean_size": 11.6, "mean_absolute_difference_in_changes_between_members_as_percent_of_their_mean_size": 80.0}, "ωB97M-V against r²SCAN+rVV10": {"on_each_member's_sign": {"agree": 2, "disagree": 0}, "on_each_pair's_order": {"agree": 0, "disagree": 0, "too_close_to_tell": 1}, "mean_difference": 0.185, "mean_absolute_difference_as_percent_of_the_mean_size": 17.9, "mean_absolute_difference_in_changes_between_members_as_percent_of_their_mean_size": 100.0}, "CCSD(T) on a cluster against r²SCAN+rVV10": {"on_each_member's_sign": {"agree": 2, "disagree": 0}, "on_each_pair's_order": {"agree": 0, "disagree": 0, "too_close_to_tell": 1}, "mean_difference": 0.27, "mean_absolute_difference_as_percent_of_the_mean_size": 26.1, "mean_absolute_difference_in_changes_between_members_as_percent_of_their_mean_size": 80.0}, "RPBE against r²SCAN+rVV10": {"on_each_member's_sign": {"agree": 1, "disagree": 1}, "on_each_pair's_order": {"agree": 0, "disagree": 1}, "mean_difference": 1.03, "mean_absolute_difference_as_percent_of_the_mean_size": 99.0, "mean_absolute_difference_in_changes_between_members_as_percent_of_their_mean_size": 460.0}}}, {"quantity": "the adsorption energy, in eV", "methods_and_checks": ["Plane-wave PAW DFT on slabs in the DFT code, with no zero-point terms. A learned potential proposed the structures, r²SCAN+rVV10 converged them, and any other method is a single point on those. Where 17 saddles from the same search were set against experiments, mostly for small molecules on silicon and metals, r²SCAN+rVV10's energy from the gas was off by 0.38 eV on average (70% of their mean size), and too low in 16. Against seven measured activation energies of eliminations from silanes, halodisilanes and germanes in the gas, r²SCAN+rVV10 with zero-point terms was off by 0.18 eV on average (8%), and missed our mark on the changes between like reactions (0.28 eV off, or about 100% of their mean size). On those molecules ωB97M-V (7%) and CCSD(T) (5%) met our marks. The highest step of one atom's removal didn't predict the measured activation energies of eight whole etches of Si and SiO₂, and missed our mark. Three of those, all by halogens or their atoms, had a stage for which no path to a stable product was found, and the other five were off by 0.8 eV on average (about 80%). RPBE has no dispersion term, so can put a state that dispersion binds, as it does a large adsorbed molecule, far too high. The methods' agreement is therefore also counted without it. A value “on a cluster” is a hybrid's on the slab, corrected to the named method on a cluster that is cut from it, and so isn't independent of that hybrid's."], "members": [{"member": "amorphous SiO₂ with 4.1 OH per nm²; site 1; (*O)₃Si(OH); bond to *O (a back bond)", "note": "Its own record lists a doubt. In its adsorbed complex a proton is shared or has passed to a base.", "r²SCAN+rVV10": -1.83, "CCSD(T) on a cluster": -1.55, "HSE06-D3(BJ)": -1.76, "rev-vdW-DF2": -1.81, "RPBE": -1.2, "ωB97M-V": -1.62}, {"member": "amorphous SiO₂ with 4.1 OH per nm²; site 3; (*O)₃Si(OH); bond to *O (a back bond)", "note": "Its own record lists a doubt. Its path starts with one bond already parted, for which no saddle was located. In its adsorbed complex a proton is shared or has passed to a base.", "r²SCAN+rVV10": -1.83, "CCSD(T) on a cluster": -1.55, "HSE06-D3(BJ)": -1.76, "rev-vdW-DF2": -1.81, "RPBE": -1.2, "ωB97M-V": -1.63}, {"member": "α-cristobalite SiO₂(101) with 4.9 single silanols per nm²; site 1; (*O)₃Si(OH); bond to *O (a back bond)", "note": "Its own record lists a doubt. Its path starts with one bond already parted, for which no saddle was located. In its adsorbed complex a proton is shared or has passed to a base.", "r²SCAN+rVV10": -1.86, "CCSD(T) on a cluster": -1.47, "HSE06-D3(BJ)": -1.76, "rev-vdW-DF2": -1.81, "RPBE": -1.02, "ωB97M-V": -1.58}], "agreement": {"margin": 0.03, "all methods but CCSD(T) on a cluster and RPBE": {"on_each_member's_sign": {"agree": 3, "disagree": 0}, "on_each_pair's_order": {"agree": 0, "disagree": 0, "too_close_to_tell": 3}}, "all methods": {"on_each_member's_sign": {"agree": 3, "disagree": 0}, "on_each_pair's_order": {"agree": 0, "disagree": 0, "too_close_to_tell": 3}}, "HSE06-D3(BJ) against r²SCAN+rVV10": {"on_each_member's_sign": {"agree": 3, "disagree": 0}, "on_each_pair's_order": {"agree": 0, "disagree": 0, "too_close_to_tell": 3}, "mean_difference": 0.08, "mean_absolute_difference_as_percent_of_the_mean_size": 4.3, "mean_absolute_difference_in_changes_between_members_as_percent_of_their_mean_size": null}, "rev-vdW-DF2 against r²SCAN+rVV10": {"on_each_member's_sign": {"agree": 3, "disagree": 0}, "on_each_pair's_order": {"agree": 0, "disagree": 0, "too_close_to_tell": 3}, "mean_difference": 0.03, "mean_absolute_difference_as_percent_of_the_mean_size": 1.6, "mean_absolute_difference_in_changes_between_members_as_percent_of_their_mean_size": null}, "ωB97M-V against r²SCAN+rVV10": {"on_each_member's_sign": {"agree": 3, "disagree": 0}, "on_each_pair's_order": {"agree": 0, "disagree": 0, "too_close_to_tell": 3}, "mean_difference": 0.23, "mean_absolute_difference_as_percent_of_the_mean_size": 12.5, "mean_absolute_difference_in_changes_between_members_as_percent_of_their_mean_size": null}, "CCSD(T) on a cluster against r²SCAN+rVV10": {"on_each_member's_sign": {"agree": 3, "disagree": 0}, "on_each_pair's_order": {"agree": 0, "disagree": 0, "too_close_to_tell": 3}, "mean_difference": 0.317, "mean_absolute_difference_as_percent_of_the_mean_size": 17.2, "mean_absolute_difference_in_changes_between_members_as_percent_of_their_mean_size": null}, "RPBE against r²SCAN+rVV10": {"on_each_member's_sign": {"agree": 3, "disagree": 0}, "on_each_pair's_order": {"agree": 0, "disagree": 0, "too_close_to_tell": 3}, "mean_difference": 0.7, "mean_absolute_difference_as_percent_of_the_mean_size": 38.0, "mean_absolute_difference_in_changes_between_members_as_percent_of_their_mean_size": null}}}, {"quantity": "the reaction energy, in eV", "methods_and_checks": ["Plane-wave PAW DFT on slabs in the DFT code, with no zero-point terms. A learned potential proposed the structures, r²SCAN+rVV10 converged them, and any other method is a single point on those. Where 17 saddles from the same search were set against experiments, mostly for small molecules on silicon and metals, r²SCAN+rVV10's energy from the gas was off by 0.38 eV on average (70% of their mean size), and too low in 16. Against seven measured activation energies of eliminations from silanes, halodisilanes and germanes in the gas, r²SCAN+rVV10 with zero-point terms was off by 0.18 eV on average (8%), and missed our mark on the changes between like reactions (0.28 eV off, or about 100% of their mean size). On those molecules ωB97M-V (7%) and CCSD(T) (5%) met our marks. The highest step of one atom's removal didn't predict the measured activation energies of eight whole etches of Si and SiO₂, and missed our mark. Three of those, all by halogens or their atoms, had a stage for which no path to a stable product was found, and the other five were off by 0.8 eV on average (about 80%). RPBE has no dispersion term, so can put a state that dispersion binds, as it does a large adsorbed molecule, far too high. The methods' agreement is therefore also counted without it. A value “on a cluster” is a hybrid's on the slab, corrected to the named method on a cluster that is cut from it, and so isn't independent of that hybrid's."], "members": [{"member": "amorphous SiO₂ with 4.1 OH per nm²; site 1; (*O)₃Si(OH); bond to *O (a back bond)", "note": "Its own record lists a doubt. In its adsorbed complex a proton is shared or has passed to a base. It's to the lowest product found, which is at another bond or site than the path. The path's own is -1.33 eV in r²SCAN+rVV10. ", "r²SCAN+rVV10": -1.66, "CCSD(T) on a cluster": -1.56, "HSE06-D3(BJ)": -1.61, "rev-vdW-DF2": -1.58, "RPBE": -1.48, "ωB97M-V": -1.59}, {"member": "amorphous SiO₂ with 4.1 OH per nm²; site 3; (*O)₃Si(OH); bond to *O (a back bond)", "note": "Its own record lists a doubt. In its adsorbed complex a proton is shared or has passed to a base. It's to the lowest product found, which is at another bond or site than the path. The path's own is -0.92 eV in r²SCAN+rVV10.", "r²SCAN+rVV10": -1.68, "CCSD(T) on a cluster": -1.61, "HSE06-D3(BJ)": -1.56, "rev-vdW-DF2": -1.55, "RPBE": -1.27, "ωB97M-V": -1.64}, {"member": "α-cristobalite SiO₂(101) with 4.9 single silanols per nm²; site 1; (*O)₃Si(OH); bond to *O (a back bond)", "note": "Its own record lists a doubt. In its adsorbed complex a proton is shared or has passed to a base. It's to the lowest product found, which is at another bond or site than the path. The path's own is -0.08 eV in r²SCAN+rVV10.", "r²SCAN+rVV10": -0.53, "CCSD(T) on a cluster": -0.42, "HSE06-D3(BJ)": -0.38, "rev-vdW-DF2": -0.42, "RPBE": -0.14, "ωB97M-V": -0.46}], "agreement": {"margin": 0.03, "all methods but CCSD(T) on a cluster and RPBE": {"on_each_member's_sign": {"agree": 3, "disagree": 0}, "on_each_pair's_order": {"agree": 2, "disagree": 1}}, "all methods": {"on_each_member's_sign": {"agree": 3, "disagree": 0}, "on_each_pair's_order": {"agree": 2, "disagree": 1}}, "HSE06-D3(BJ) against r²SCAN+rVV10": {"on_each_member's_sign": {"agree": 3, "disagree": 0}, "on_each_pair's_order": {"agree": 2, "disagree": 0, "too_close_to_tell": 1}, "mean_difference": 0.107, "mean_absolute_difference_as_percent_of_the_mean_size": 8.3, "mean_absolute_difference_in_changes_between_members_as_percent_of_their_mean_size": 8.7}, "rev-vdW-DF2 against r²SCAN+rVV10": {"on_each_member's_sign": {"agree": 3, "disagree": 0}, "on_each_pair's_order": {"agree": 2, "disagree": 0, "too_close_to_tell": 1}, "mean_difference": 0.107, "mean_absolute_difference_as_percent_of_the_mean_size": 8.3, "mean_absolute_difference_in_changes_between_members_as_percent_of_their_mean_size": 4.3}, "ωB97M-V against r²SCAN+rVV10": {"on_each_member's_sign": {"agree": 3, "disagree": 0}, "on_each_pair's_order": {"agree": 2, "disagree": 0, "too_close_to_tell": 1}, "mean_difference": 0.06, "mean_absolute_difference_as_percent_of_the_mean_size": 4.7, "mean_absolute_difference_in_changes_between_members_as_percent_of_their_mean_size": 2.6}, "CCSD(T) on a cluster against r²SCAN+rVV10": {"on_each_member's_sign": {"agree": 3, "disagree": 0}, "on_each_pair's_order": {"agree": 2, "disagree": 0, "too_close_to_tell": 1}, "mean_difference": 0.0933, "mean_absolute_difference_as_percent_of_the_mean_size": 7.2, "mean_absolute_difference_in_changes_between_members_as_percent_of_their_mean_size": 3.5}, "RPBE against r²SCAN+rVV10": {"on_each_member's_sign": {"agree": 3, "disagree": 0}, "on_each_pair's_order": {"agree": 2, "disagree": 0, "too_close_to_tell": 1}, "mean_difference": 0.327, "mean_absolute_difference_as_percent_of_the_mean_size": 25.3, "mean_absolute_difference_in_changes_between_members_as_percent_of_their_mean_size": 20.0}}}]}